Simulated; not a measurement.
{"formula": "NiO", "space_group": "Fm-3m", "property": "the elastic constants, and the bulk, shear and Young's moduli", "method": {"name": "small strains, starting from the crystal as relaxed in r²SCAN+D3", "program": "our DFT code", "run_in": "r²SCAN+D3", "as_run": ["Our DFT code strained the relaxed crystal, in r²SCAN+D3."], "in_general": "The cell is strained slightly along each independent direction, its atoms are relaxed, and the elastic constants are read from the stresses, in the ground state's own method and magnetic order. The moduli are Hill's means for a dense polycrystal at 0 K. They say how a perfect crystal gives at first, and nothing of when it yields or breaks. Our DFT code, VASP or ABINIT gives the forces and stresses, and our own scripts fit the constants to them. Outside our DFT code they also relax the atoms, and they correct VASP's stress for its cutoff."}, "notes": ["Our DFT code strained the relaxed crystal, in r²SCAN+D3."], "caution": "Some of these results are doubtful; see the notes after them.", "structure": {"cell": {"a": 4.154}, "sites": [["Ni", "4a", 0, 0, 0], ["O", "4b", 0.5, 0.5, 0.5]], "relaxed_in": "r²SCAN+D3", "starting_structure": "a measured one from the Crystallography Open Database"}, "values": {"bulk_modulus_in_GPa": 235, "shear_modulus_in_GPa": 102, "Young's_modulus_in_GPa": 268}, "notes_on_the_results": {"notes": ["Elastic constants in GPa (atoms relaxed under strains of about 1%, averaged over magnetic domains): C₁₁ = 424, C₁₂ = 140, C₄₄ = 82.1.", "A polycrystal, by Hill's mean: bulk modulus 235 GPa, shear modulus 102 GPa, Young's modulus 268 GPa, Poisson's ratio 0.31."], "on_the_method": {"caveats": ["D3's coefficients change steeply with this crystal's size, which may have given it a false cell, energy, modulus or magnetic order."]}}, "run_times": {"this_calculation": ["Our DFT code, r²SCAN+D3 relaxation in a fixed cell for the elastic constants, 5 runs (4 atoms, 500 k-points, spin-polarised, 1 step): 8 to 33 s each on 4 vCPUs (Intel Xeon), summing to 1.9 min."]}}